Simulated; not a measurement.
{"formula": "Zr2RhCu", "space_group": "P2_1/m", "property": "plasma frequency and Fermi velocity", "method": {"name": "r²SCAN", "program": "The DFT code and BoltzTraP2 26.3.1", "known_error": "In our tests on 28 metals, its plasma frequencies missed the measured ones by 13% in the median and were mostly too high, most of all in the magnets Fe and FeSn, at 1.7 and 2.6 times the measured."}, "notes": ["BoltzTraP2 interpolated the bands from 7844 irreducible k-points. The sums over the Fermi surface are at 300 K, without spin–orbit coupling. The plasma frequency is Drude's, unscreened. All electrons are taken to have one mean free path λ, which isn't calculated. Correlations that make electrons heavier are left out."], "structure": {"cell": {"a": 5.281, "b": 4.224, "c": 6.646, "beta": 105.15}, "sites": [["Zr", "2e", 0.2122, 0.25, 0.4341], ["Zr", "2e", 0.2257, 0.25, 0.9423], ["Rh", "2e", 0.6756, 0.25, 0.7843], ["Cu", "2e", 0.6646, 0.25, 0.2923]], "relaxed_in": "r²SCAN", "starting_structure": "a calculated one from the Alexandria database"}, "values": {"plasma_frequency_eV": 2.98, "rms_fermi_velocity_1e5_m_per_s": 3.3, "resistivity_times_mean_free_path_1e-16_ohm_m2": 19.9, "lowest_plasma_frequency_eV": 2.81, "highest_plasma_frequency_eV": 3.16, "resistivity_times_mean_free_path_along_best_axis_1e-16_ohm_m2": 17.6, "resistivity_times_mean_free_path_along_worst_axis_1e-16_ohm_m2": 22.2}, "ground_state": {"method": "r²SCAN", "program": "dft", "energy_above_hull_meV_per_atom": 0, "magnetic_order": "none"}, "notes_on_the_results": {"notes": ["The plasma frequency is 3.16 eV at 6° from a, 2.95 at 6° from the normal to the ab plane and 2.81 along b, with a root mean square of 2.98. On their own k-mesh, these sums have 0.56 states per eV and atom at the Fermi level.", "The resistivity times λ is 17.6 × 10⁻¹⁶ Ω m² at 4° from a, 20.6 at 4° from the normal to the ab plane and 22.2 along b, with a harmonic mean of 19.9."]}, "run_times": {"this_property": ["r²SCAN single point with band energies, 17 runs (8 atoms, 288 k-points): from 10 s (bands at 155 k-points) to 24 s (bands at 1,120 k-points) on 16 vCPUs (AMD EPYC), summing to 5.4 min.", "BoltzTraP2, band interpolation and Boltzmann transport, 4 runs (8 atoms): from 3 s (6 bands, 155 irreducible k-points) to 42 s (7 bands, 2,882 irreducible k-points) on 4 vCPUs (AMD EPYC), summing to 54 s.", "BoltzTraP2, band interpolation and Boltzmann transport (8 atoms, 7 bands, 7,844 irreducible k-points): 2.9 min on 32 vCPUs (AMD EPYC).", "Together these used 3.1 vCPU-hours."]}}